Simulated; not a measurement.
{"material": "amorphous Si₈₂Zr₁₈ oxynitride with 67% N", "family": "silicate glasses and oxynitrides", "design": {"base": "Si", "second": "Zr", "second_percent": 18, "third": null, "third_percent": 0, "fourth": null, "fourth_percent": 0, "nitrogen": 67}, "nominal_atomic_percent": {"N": 40.18, "O": 19.79, "Si": 32.82, "Zr": 7.21}, "method": "One cell of this glass, which learned potentials quenched from the melt and DFT then relaxed. One cell's values scatter about the glass's. Springs kept the hot anions from pairing. So fast a quench leaves more disorder than a real glass has, and the composition may really crystallise or unmix. VASP then calculated the cells in r²SCAN+rVV10 at one k-point, without spin. A learned potential proposes how the ions follow a strain or a field, and directions in which it slides are pinned. That can leave one cell's modulus a fifth too high. The moduli are Voigt's averages, an upper bound. Neighbours are counted within 1.32 times the cation's usual distance to its three nearest anions, and their means are over the cations. The mean bond length averages each kind of bond's median. The formation energy is from the elements' crystals and molecules, with no correction. The electrons' responses are plain r²SCAN's. The spectrum is of independent electrons on a finer mesh, with the empty bands raised by HSE06's shift. Tauc's line is fitted where α is 30,000 to 200,000 per cm, and no gap is given where it ends well below the cells' lowest transitions. The index is at 633 nm, from ε∞ in a finite field, with that spectrum's dispersion.", "check_against_measurements": {"summary": "Against measurements on dense films and bulk glasses of oxides and oxynitrides, this method's mean error, and its root-mean-square error in a change, were: density 1% low and 5% (45 cases); Young's modulus 18% low and 21% (29 cases); index 1% high and 3% (34 cases); dielectric constant κ 3% low and 37% (76 cases); Tauc gap 13% low and 23% (31 cases, and 1 with no value). Over amorphous materials of all sorts, they were 1% high and 2% for 50 bond lengths, and 1% high and 13% for 53 coordination numbers. No formation energy or thermal conductivity was compared.", "properties": {"density": {"bar": "met", "least_change_taken_as_resolved": "12%"}, "Young's modulus": {"bar": "missed, with an error in a change of 21% (23% among films), against a bar of 11% and 64% for predicting no change", "least_change_taken_as_resolved": "26%"}, "refractive index": {"bar": "missed, with an error in a change of 4.1% among films, against a bar of 3.5% and 19% for predicting no change", "least_change_taken_as_resolved": "7%"}, "dielectric constant κ": {"bar": "missed, with an error in a change of 37% (45% among films), against a bar of 15% and 90% for predicting no change", "least_change_taken_as_resolved": "45%"}, "Tauc gap": {"bar": "missed, with an error in a change of 23%, against a bar of 9% and 39% for predicting no change", "least_change_taken_as_resolved": "26%"}, "mean bond length": {"bar": "missed, with an error in a change of 2.7% among films, against a bar of 2% and 22% for predicting no change", "least_change_taken_as_resolved": "4%"}, "mean coordination number": {"bar": "missed, with an error in a change of 13% (15% among films), against a bar of 10% and 69% for predicting no change", "least_change_taken_as_resolved": "17%"}}}, "atoms_in_the_cell": {"N": 40, "O": 20, "Si": 33, "Zr": 7}, "density_g_per_cm3": 3.482, "youngs_modulus_gpa": 182.06, "mean_coordination": 4.3, "mean_bond_length_angstrom": 1.824, "formation_energy_ev_per_atom": -1.74, "bulk_modulus_gpa": 132.418, "shear_modulus_gpa": 71.629, "failures": [], "structure_from_the_learned_potential": {"cubic_cell_side_angstrom": 10.553, "positions_angstrom": {"N": [[4.918, 5.909, 3.532], [8.581, 1.978, 10.29], [7.29, 1.845, 4.827], [4.726, 2.346, 6.349], [0.358, 6.0, 6.555], [7.972, 3.827, 7.614], [0.534, 8.339, 5.125], [0.688, 1.521, 0.617], [9.227, 8.294, 2.905], [9.008, 2.192, 2.535], [6.002, 4.165, 5.262], [4.387, 3.038, 3.529], [8.383, 5.993, 1.644], [4.335, 9.969, 6.228], [10.442, 1.355, 8.36], [3.844, 7.458, 1.206], [9.434, 0.156, 4.274], [6.307, 7.774, 2.077], [3.167, 4.821, 5.533], [1.545, 9.067, 0.02], [1.704, 8.157, 2.719], [6.14, 3.185, 9.341], [0.297, 9.108, 7.627], [9.708, 10.004, 9.987], [2.679, 4.754, 2.39], [2.899, 7.484, 6.609], [5.116, 5.099, 7.653], [7.136, 5.906, 9.349], [0.63, 0.909, 6.104], [10.511, 4.123, 1.769], [2.816, 0.053, 1.951], [7.494, 6.721, 4.271], [6.41, 2.377, 1.453], [8.049, 10.466, 1.559], [6.956, 9.478, 5.002], [4.221, 8.747, 3.768], [5.169, 0.728, 3.972], [0.094, 5.997, 3.356], [2.701, 0.731, 7.77], [5.004, 4.996, 0.566]], "O": [[10.235, 7.354, 9.373], [2.402, 5.576, 8.153], [2.239, 4.237, 10.317], [0.911, 1.976, 3.402], [9.673, 3.192, 5.187], [7.907, 8.011, 0.043], [5.391, 0.641, 8.332], [5.002, 0.027, 0.4], [3.999, 2.787, 0.683], [7.167, 10.244, 9.509], [8.073, 4.34, 3.6], [1.222, 6.421, 0.849], [1.991, 10.344, 4.378], [8.728, 7.777, 6.482], [10.425, 4.681, 9.093], [8.498, 0.299, 6.809], [6.135, 7.449, 6.403], [1.417, 3.33, 7.677], [0.218, 10.26, 2.249], [5.156, 8.487, 9.21]], "Si": [[2.751, 9.451, 3.178], [0.55, 0.724, 4.397], [6.589, 4.601, 8.424], [1.386, 1.68, 7.51], [2.176, 7.769, 1.09], [1.13, 5.35, 2.121], [7.97, 0.304, 5.177], [3.444, 4.352, 0.88], [9.236, 9.972, 2.709], [4.254, 0.887, 7.122], [0.263, 8.836, 9.416], [5.604, 3.372, 0.372], [7.835, 7.308, 2.641], [9.321, 5.055, 2.675], [4.646, 4.12, 6.328], [8.503, 2.789, 4.105], [10.363, 7.665, 6.462], [2.151, 5.937, 6.52], [10.035, 1.167, 10.004], [6.386, 5.412, 4.256], [7.903, 1.673, 1.324], [7.411, 7.885, 5.53], [10.09, 0.113, 7.202], [0.088, 2.433, 2.036], [8.188, 9.589, 0.068], [0.251, 7.716, 3.573], [1.488, 4.507, 8.945], [3.744, 4.586, 3.78], [5.514, 10.088, 9.567], [4.737, 7.461, 2.71], [1.392, 10.508, 1.092], [5.207, 9.814, 4.755], [5.493, 2.331, 4.694]], "Zr": [[7.427, 1.928, 8.525], [4.67, 7.176, 7.582], [9.849, 4.147, 6.956], [2.243, 9.432, 6.299], [8.972, 6.072, 10.175], [4.57, 1.269, 2.111], [5.819, 6.981, 0.224]]}}, "structure_relaxed_by_dft": {"cubic_cell_side_angstrom": 10.526, "positions_angstrom": {"N": [[4.933, 5.874, 3.517], [8.559, 1.965, 10.266], [7.265, 1.829, 4.82], [4.687, 2.335, 6.339], [0.347, 5.999, 6.53], [7.953, 3.78, 7.584], [0.513, 8.336, 5.123], [0.701, 1.529, 0.619], [9.214, 8.284, 2.885], [8.99, 2.188, 2.533], [5.965, 4.136, 5.246], [4.371, 3.019, 3.513], [8.342, 5.98, 1.637], [4.318, 9.948, 6.218], [10.435, 1.356, 8.346], [3.852, 7.441, 1.202], [9.416, 0.172, 4.268], [6.296, 7.778, 2.078], [3.147, 4.812, 5.507], [1.552, 9.046, 0.019], [1.705, 8.13, 2.716], [6.123, 3.17, 9.303], [0.289, 9.097, 7.606], [9.694, 9.978, 9.971], [2.671, 4.748, 2.383], [2.884, 7.478, 6.575], [5.1, 5.074, 7.647], [7.139, 5.889, 9.315], [0.624, 0.947, 6.085], [10.474, 4.121, 1.752], [2.818, 0.052, 1.953], [7.494, 6.691, 4.271], [6.397, 2.376, 1.449], [8.02, 10.437, 1.563], [6.938, 9.444, 4.996], [4.209, 8.708, 3.772], [5.153, 0.723, 3.967], [0.079, 5.985, 3.35], [2.691, 0.724, 7.782], [5.001, 4.981, 0.556]], "O": [[10.235, 7.329, 9.32], [2.402, 5.587, 8.116], [2.244, 4.246, 10.282], [0.927, 2.002, 3.399], [9.638, 3.23, 5.143], [7.913, 7.976, 0.042], [5.376, 0.629, 8.317], [5.003, 0.005, 0.412], [3.982, 2.775, 0.679], [7.151, 10.206, 9.488], [7.985, 4.32, 3.565], [1.213, 6.413, 0.846], [1.991, 10.323, 4.368], [8.681, 7.758, 6.499], [10.399, 4.669, 9.074], [8.473, 0.3, 6.801], [6.071, 7.411, 6.369], [1.432, 3.338, 7.652], [0.229, 10.247, 2.255], [5.149, 8.443, 9.187]], "Si": [[2.753, 9.422, 3.172], [0.559, 0.739, 4.381], [6.591, 4.58, 8.39], [1.392, 1.689, 7.494], [2.186, 7.748, 1.087], [1.121, 5.341, 2.119], [7.95, 0.295, 5.168], [3.44, 4.35, 0.88], [9.213, 9.96, 2.706], [4.234, 0.881, 7.115], [0.271, 8.818, 9.389], [5.592, 3.361, 0.359], [7.819, 7.3, 2.642], [9.283, 5.045, 2.66], [4.619, 4.104, 6.324], [8.465, 2.772, 4.09], [10.319, 7.659, 6.465], [2.127, 5.935, 6.471], [10.019, 1.168, 9.983], [6.413, 5.352, 4.22], [7.886, 1.668, 1.319], [7.369, 7.85, 5.532], [10.069, 0.126, 7.181], [0.096, 2.436, 2.03], [8.179, 9.557, 0.078], [0.243, 7.703, 3.571], [1.491, 4.517, 8.913], [3.739, 4.57, 3.77], [5.497, 10.042, 9.543], [4.736, 7.429, 2.714], [1.4, 10.489, 1.087], [5.193, 9.782, 4.752], [5.468, 2.32, 4.692]], "Zr": [[7.396, 1.887, 8.518], [4.627, 7.123, 7.584], [9.813, 4.152, 6.925], [2.23, 9.414, 6.283], [8.977, 6.056, 10.15], [4.56, 1.266, 2.107], [5.84, 6.95, 0.229]]}}, "run_times": ["melt and quench on the learned potential PET-MAD-S 1.6 (with VASP's single points, to correct its pressure), 4 runs (100 to 102 atoms): 2,993 to 6,487 s each on 4 vCPUs (AMD EPYC, Intel Xeon).", "r²SCAN+rVV10 relaxation in VASP, 6 runs (100 to 102 atoms): 224 to 587 s each on 16 vCPUs (AMD EPYC).", "r²SCAN response to a field in VASP, 4 runs (100 atoms): 711 to 1,674 s each on 16 vCPUs (AMD EPYC, Intel Xeon).", "r²SCAN+rVV10 force constants in VASP, 4 runs (100 atoms): 328 to 978 s each on 16 vCPUs (AMD EPYC, Intel Xeon).", "r²SCAN+rVV10 elastic constants in VASP, 6 runs (100 to 102 atoms): 533 to 811 s each on 16 vCPUs (AMD EPYC, Intel Xeon).", "HSE06 levels in VASP, 4 runs (100 atoms): 113 to 219 s each on 16 vCPUs (AMD EPYC, Intel Xeon).", "r²SCAN optical spectrum in VASP, 4 runs (100 atoms): 500 to 740 s each on 16 vCPUs (AMD EPYC).", "melt and quench on the learned potential PET-MAD-S 1.6, 2 runs (100 atoms): 6,838 to 6,842 s each on 4 vCPUs (AMD EPYC)."]}